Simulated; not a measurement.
{"formula": "MgNi2As", "space_group": "Cmcm", "property": "orbital make-up of the electronic states", "method": {"name": "r²SCAN, with Löwdin's projections of the states", "program": "our DFT code", "known_error": "In our tests on 61 crystals, our DFT code and VASP agreed within 0.05 eV on a centre and 1 point on a share nine times in ten, but another choice of orbitals often changes a share by 10 to 60% of itself, and typically moves a centre by 0.1 eV, or by 0.3 for an early metal's d and 0.7 for a metal's p."}, "notes": ["Our DFT code projects the states on free atoms' orbitals, made orthogonal by Löwdin's method, and our own script averages over energy, so counts and shares are approximate.", "A shell's centre is the mean energy of the middle 80% of its filled states, over all its element's atoms, and its marks are the means around their 10% and 90% points. Its count includes its share of the bonds, so a formally empty shell has one too.", "Energies are from the Fermi level, and states are counted down to −12 eV, or −17 for As 4s and As 4p. A shell may have gaps between its marks, so its centre is a mean and needn't be a level. Weight in a distant band can pull a mark far out, and the centre too.", "Densities of states are of both spins, and are converged to about 5%, except beside narrow peaks and in dips. Those at the Fermi level are averaged over about 0.1 eV, so beside a steep edge they take in its tail.", "The rest of the states lies in shells that aren't named, such as most elements' outer s, or in no orbital, as between the atoms. Most metals' empty p shells aren't projected on, so their neighbours' counts and shares take in part of that weight."], "caution": "The crystal's structure or ground state is in some doubt; see the notes after the results.", "values": {"filled_shells": {"Ni 3d": {"electrons_per_atom": 8.9, "centre_eV": -1.97, "lower_mark_eV": -3.6, "upper_mark_eV": -0.9}, "As 4s": {"electrons_per_atom": 1.7, "centre_eV": -12.42, "lower_mark_eV": -13.6, "upper_mark_eV": -6.3}, "As 4p": {"electrons_per_atom": 4.1, "centre_eV": -4.99, "lower_mark_eV": -6.9, "upper_mark_eV": -1.5}}, "states_at_the_fermi_level_per_eV_per_atom": 0.45, "mean_states_per_eV_per_atom_in_ranges_from_the_fermi_level": {"−1.5 to 0 eV": 1.11, "−0.3 to 0 eV": 0.54, "0 to 0.3 eV": 0.38, "0 to 1.5 eV": 0.37}, "shares_at_the_fermi_level_percent": {"Ni 3d": 58, "As 4p": 23, "As 4s": 2, "the rest": 17}, "states_at_the_fermi_level_per_eV_per_atom_of_its_element": {"Ni 3d": 0.53, "As 4s": 0.034, "As 4p": 0.42}}, "structure": {"cell": {"a": 3.499, "b": 9.61, "c": 6.582}, "sites": [["Mg", "4c", 0, 0.0388, 0.25], ["Ni", "8f", 0, 0.3593, 0.056], ["As", "4c", 0, 0.7601, 0.25]], "relaxed_in": "r²SCAN", "starting_structure": "a calculated one from the Alexandria database"}, "ground_state": {"method": "r²SCAN", "program": "our DFT code", "energy_above_hull_meV_per_atom": 74, "magnetic_order": "none"}, "notes_on_the_results": {"notes": ["Within 1.5 eV of the Fermi level the density of states, per eV and atom and averaged over about 0.1 eV, is highest (2.44) at the lower end of that range. Within 1.5 eV of the Fermi level it is lowest (0.27) at the upper end of that range.", "The remaining notes are on the crystal's structure and ground state.", "Another structure of this formula, one built by analogy with a form of MgNi₂P, in space group Pnma, lies 44 meV per atom below the crystal."]}, "run_times": {"this_property": ["Our DFT code, r²SCAN single point with density of states (8 atoms, 726 k-points, 4,000-point k-mesh for the density of states): 37 s on 16 vCPUs (Intel Xeon)."]}}